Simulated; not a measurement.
{"formula": "NaCaBrCl2", "space_group": "P2_1/m", "property": "Bader charges", "method": {"name": "r²SCAN+rVV10, with Bader's analysis of the density", "program": "our DFT code", "known_error": "In our tests on over 100 crystals, our DFT code's and VASP's mean charges of an element differed by 0.01 e in the median, and by about 0.3 e at most, in perchlorates, where our DFT code's match a calculation with all the electrons."}, "notes": ["A Bader charge is not an oxidation state: in a salt it's usually smaller, and in an alloy it also counts how the atoms share the space.", "Our own script averages the atoms' charges, and gives any maximum of the density on a bond between two like atoms of a non-metal or metalloid to those atoms.", "The remaining notes are on the crystal's structure and ground state.", "The gap of a halide in r²SCAN+rVV10 is typically 25 to 35% too narrow, by our tests."], "structure": {"cell": {"a": 7.404, "b": 4.471, "c": 8.622, "beta": 93.86}, "sites": [["Na", "2e", 0.1971, 0.25, 0.441], ["Ca", "2e", 0.732, 0.25, 0.0814], ["Br", "2e", 0.1403, 0.25, 0.118], ["Cl", "2e", 0.4667, 0.25, 0.8338], ["Cl", "2e", 0.8097, 0.25, 0.4017]], "relaxed_in": "r²SCAN+rVV10", "starting_structure": "a calculated one from the Alexandria database"}, "values": {"mean_charges_e": {"Na": 0.89, "Ca": 1.6, "Br": -0.81, "Cl": -0.84}, "mean_basin_volumes_Å3": {"Na": 10.2, "Ca": 13.7, "Br": 39.5, "Cl": 35.8}}, "ground_state": {"method": "r²SCAN+rVV10", "program": "our DFT code", "energy_above_hull_meV_per_atom": 85, "magnetic_order": "none"}, "notes_on_the_results": {"notes": ["The basins leave out 5% of the cell, where the density is under 0.001 electrons per bohr³."]}, "run_times": {"this_property": ["Our DFT code, r²SCAN+rVV10 single point with Bader charges (10 atoms, 144 k-points): 11 s on 16 vCPUs (Intel Xeon)."]}}